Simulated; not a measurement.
{"title": "As₄(g) → As₄*, on InAs(001)-β2(2×4)", "sort": "adsorption of a growth species", "process": "epitaxy on InAs from the vapour, or its doping, pretreatment or contamination", "equation": "As₄(g) → As₄*", "surface": "InAs(001)-β2(2×4): two As dimers on top and one in a trench. It is clean. In the equation, * marks a group on the surface.", "molecules": ["tetraarsenic"], "series": [{"series": "adsorption of a growth species, as the crystal changes (reaction: As₄(g) → As₄*; face: (001)-β2(2×4); cover: none)", "what_changes": "the crystal", "here": "InAs"}, {"series": "adsorption of a growth species, as the reaction changes (crystal: InAs; face: (001)-β2(2×4); cover: none)", "what_changes": "the reaction", "here": "As₄(g) → As₄*"}, {"series": "adsorption of a growth species, as the face changes (reaction: As₄(g) → As₄*; crystal: InAs; cover: none)", "what_changes": "the face", "here": "(001)-β2(2×4)"}], "method": {"slab": "The slab has 7 atomic layers, and was built at the bulk's r²SCAN+rVV10 lattice constants. Its lowest two layers are held, as is the underside's ending of H on three dangling bonds in four. The top's reconstruction and cover were chosen, and weren't tested against others. For this record DFT relaxed all but the 56 held atoms of the slab's 124 (In₄₄As₅₆H₂₄), in a periodic cell of 17.20 by 17.20 Å at 90° (2.96 nm²) that is 25 Å high.", "dft": "Plane-wave PAW DFT in our DFT code, with a cutoff of 510 eV (around which the plane waves fade out), the single k-point (0.25, 0.25), Gaussian smearing of 0.02 eV and a dipole correction. Each gas is one molecule in a box, at the same cutoff. Structures were converged on r²SCAN+rVV10's own forces, to 0.03 eV/Å unless a doubt says otherwise, by our optimiser, in which a learned potential only chooses the next point. Each energy is then a single point with a search for lower electronic states, magnetic ones included. The values in HSE06-D3(BJ), rev-vdW-DF2 and RPBE are such single points on r²SCAN+rVV10's structures, and not those methods' own minima or saddles. RPBE has no dispersion term, so can put a state that dispersion binds, as it does a large adsorbed molecule, far too high.", "search": "Where a state's sites or forms were searched, that was done with the potential PET-MAD (PET-MAD-S 1.6, learned from r²SCAN without spin), with D3(BJ) added. DFT relaxed the lowest few, and its lowest is given, passing over any that were seen to have split or swapped atoms. A lower form may exist."}, "known_errors": ["This sort of step hasn't been checked against measurements. Where 17 of our saddles' energies from the gas were set against experiments, mostly for small molecules on silicon and metals, r²SCAN+rVV10 was off by 0.38 eV on average (70% of their mean size), and too low in 16. On the same structures the error was 0.30 eV (55%) in rev-vdW-DF2, 0.28 eV (51%) in RPBE.", "On our structures, mostly of non-metals, VASP's single points repeated 133 of r²SCAN+rVV10's barriers to 0.008 eV on average (1% of their mean size), and 159 reaction energies to 0.012 eV (1%). A finer k-mesh moved such values by under 0.01 eV on average (under 1%), and by 0.17 eV at most.", "Energies are electronic ones, extrapolated to no smearing, with no zero-point, thermal or entropy terms and no spin–orbit coupling. They hold for this slab and coverage, and the slab's size wasn't varied for this case."], "values": [{"quantity": "adsorption energy", "definition": "The energy with the molecule in the lowest place that was found, less that of the surface and the molecule apart, so it's negative where it binds. No path from the gas was calculated.", "eV": {"r²SCAN+rVV10": -0.91, "HSE06-D3(BJ)": -1.4, "rev-vdW-DF2": -0.83, "RPBE": 0.12}, "agreement": "The slab's 3 methods with dispersion agree on the sign, and span 0.57 eV, or 63% of r²SCAN+rVV10's value. RPBE, without dispersion, has the opposite sign to r²SCAN+rVV10."}], "states": {"about": "All of these are r²SCAN+rVV10's, unless a key names another method. An atom's number is its place in the cell, and a bonded neighbour is any atom within about 1.3 times the sum of the covalent radii, which at a saddle can be a mere contact. Bader's charges are left out where their basins were doubtful, and on a slab with covalent bonds between like atoms, where their signs can mislead. Löwdin's are on another scale, and are too positive by the electrons that their orbitals miss, as their mean shows. A slab's gap and edges are those of the whole thin slab at its k-points, surface states and underside included, so they aren't the material's own. Those points omit Γ, so they can overstate even the slab's gap, and serve only to compare states. Where a molecule has no bound empty level, its LUMO is a state of its box. The dipole is the whole cell's, and is positive where its positive end is on top.", "each": [{"state": "the surface", "formula": "In₄₄As₅₆H₂₄", "forms_relaxed_by_dft": 1, "loewdin_charges_e": {"mean of all atoms": 0.03}, "gap_eV": {"r²SCAN+rVV10": 1.1, "HSE06-D3(BJ)": 1.47}, "band_edges_from_the_vacuum_eV": {"r²SCAN+rVV10": {"highest_filled": -5.26, "lowest_empty": -4.15}, "HSE06-D3(BJ)": {"highest_filled": -5.45, "lowest_empty": -3.98}}, "dipole_e_Å": -0.65}, {"state": "As₄ in the gas", "formula": "As₄", "bonded_neighbours_Å": {"As1": "As2 2.42, As4 2.42, As3 2.42", "As2": "As1 2.42, As3 2.42, As4 2.42"}, "loewdin_charges_e": {"As1": 0.07, "As2": 0.07, "mean of all atoms": 0.07}, "homo_lumo_gap_eV": {"r²SCAN+rVV10": 4.6, "HSE06-D3(BJ)": 5.15}}, {"state": "As₄ on the surface", "formula": "In₄₄As₆₀H₂₄", "forms_relaxed_by_dft": 8, "bonded_neighbours_Å": {"As125": "As126 2.42, As128 2.43, As127 2.51, In14 3.11", "As126": "As127 2.42, As125 2.42, As128 2.47"}, "loewdin_charges_e": {"As125": 0.11, "As126": 0.12, "mean of all atoms": 0.03}, "gap_eV": {"r²SCAN+rVV10": 1.12, "HSE06-D3(BJ)": 1.48}, "band_edges_from_the_vacuum_eV": {"r²SCAN+rVV10": {"highest_filled": -5.17, "lowest_empty": -4.06}, "HSE06-D3(BJ)": {"highest_filled": -5.37, "lowest_empty": -3.89}}, "dipole_e_Å": -0.5, "positions_Å": "In14 10.43 6.63 14.41; As125 12.60 7.63 16.40; As126 14.99 7.55 16.00; As127 13.60 5.94 14.84; As128 13.86 5.73 17.24"}]}, "run_times": ["relaxations with the learned potential PET-MAD and D3(BJ) (128 atoms): 210 s on 8 vCPUs (Intel Xeon).", "r²SCAN+rVV10 relaxation in our DFT code, with the learned potential PET-MAD choosing the steps, 9 runs (124 to 128 atoms): 141 to 701 s each on 16 vCPUs (AMD EPYC, Intel Xeon).", "r²SCAN+rVV10 single point in our DFT code, with a search for lower electronic states, 9 runs (124 to 128 atoms): 257 to 904 s each on 16 vCPUs (AMD EPYC, Intel Xeon).", "rev-vdW-DF2 single point in our DFT code, with a search for lower electronic states, 2 runs (124 to 128 atoms): 174 to 178 s each on 16 vCPUs (AMD EPYC).", "RPBE single point in our DFT code, with a search for lower electronic states, 2 runs (124 to 128 atoms): 198 to 615 s each on 16 vCPUs (Intel Xeon).", "HSE06-D3(BJ) single point in our DFT code, with a search for lower electronic states, 2 runs (124 to 128 atoms): 43 to 45 s each on one H100.", "r²SCAN+rVV10 relaxation of a molecule in our DFT code, with the learned potential PET-MAD choosing the steps (4 atoms): 13 s on 8 vCPUs (AMD EPYC).", "r²SCAN+rVV10 single point of a molecule in our DFT code, with a search for lower electronic states (4 atoms): 14 s on 8 vCPUs (AMD EPYC).", "rev-vdW-DF2 single point of a molecule in our DFT code, with a search for lower electronic states (4 atoms): 10 s on 8 vCPUs (AMD EPYC).", "RPBE single point of a molecule in our DFT code, with a search for lower electronic states (4 atoms): 6 s on 8 vCPUs (AMD EPYC).", "HSE06-D3(BJ) single point of a molecule in our DFT code, with a search for lower electronic states (4 atoms): 14 s on 8 vCPUs (AMD EPYC).", "ωB97M-V single point of a molecule in our DFT code, with a search for lower electronic states (4 atoms): 32 s on 8 vCPUs (AMD EPYC)."]}